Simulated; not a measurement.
{"formula": "LiNd2HO3", "space_group": "Immm", "property": "dielectric response", "method": {"name": "r²SCAN perturbation theory, at 0 K", "program": "our DFT code", "known_error": "In our tests against measurements, in r²SCAN, electronic permittivities of main-group and closed-shell compounds were typically 4% too high (65 crystals), and static ones from 20 to 40 were 16% off (20, mostly measured at room temperature); in oxides with 4f in the core, three electronic ones were within 7% and four static ones under 30 were 1 to 22% off, but no tested crystal was molecular or hydrogen-bonded."}, "notes": ["Any group that turns in the real crystal, and would add to the static permittivity, is held here in one orientation.", "The indices and the reflectance, at normal incidence, hold well below the gap and above the vibrations, and the polarisability is by Clausius and Mossotti's relation. A single permittivity is a mean over directions, and the single index and the reflectance follow from the mean electronic permittivity. The principal indices are listed lowest first, and the birefringence is their spread.", "Tensors have x along a and y in the plane of a and b, and a Born tensor is that of the atom at its site's listed position, with a row for each direction of the field. An element's sites are numbered in the structure's order.", "The listed frequencies are harmonic, at Γ and transverse, with each degenerate set given once. Stability away from Γ wasn't calculated.", "The remaining notes are on the crystal's structure and ground state.", "Nd is calculated as trivalent, with its 4f electrons held in the core, so their moment and levels are left out. Its PAW file is pslibrary's, regenerated with an added f projector that was set by agreement with VASP.", "The gap in r²SCAN is usually too narrow, but the 4f levels that are left out, above all Pr's and Tb's, can really lie inside a wide gap, and make the real one narrower still."], "values": {"static_permittivity": 24.5, "electronic_permittivity": 4.94, "ionic_permittivity": 19.6, "refractive_index": 2.22, "principal_refractive_indices": [2.171, 2.202, 2.292], "birefringence": 0.121, "reflectance_below_the_gap": 0.144, "electronic_polarisability_Å3_per_formula_unit": 11.0, "static_permittivity_tensor": [[24.3, 0, 0], [0, 22.6, 0], [0, 0, 26.7]], "electronic_permittivity_tensor": [[4.85, 0, 0], [0, 4.71, 0], [0, 0, 5.25]], "born_charges_e": [{"site": "Li", "mean": 0.89, "tensor": [[0.89, 0, 0], [0, 0.83, 0], [0, 0, 0.95]]}, {"site": "Nd", "mean": 3.94, "tensor": [[3.89, 0, 0], [0, 3.65, 0], [0, 0, 4.28]]}, {"site": "O1", "mean": -2.54, "tensor": [[-2.98, 0, 0], [0, -1.93, 0], [0, 0, -2.71]]}, {"site": "O2", "mean": -2.65, "tensor": [[-2.56, 0, 0], [0, -2.57, 0], [0, 0, -2.83]]}, {"site": "H", "mean": -0.92, "tensor": [[-0.57, 0, 0], [0, -1.04, 0], [0, 0, -1.16]]}], "infrared_active_frequencies_cm-1": [185, 207, 216, 296, 330, 348, 429, 494, 734, 841, 1009, 1454], "permittivity_that_each_adds": [5.44, 5.64, 3.8, 2.92, 0.03, 0.72, 0.16, 0.3, 0.15, 0.25, 0.16, 0.03], "other_optical_frequencies_cm-1": [101, 109, 233, 267, 304, 438], "highest_polar_longitudinal_frequency_cm-1": 1468}, "structure": {"cell": {"a": 3.488, "b": 3.685, "c": 12.669}, "sites": [["Li", "2a", 0, 0, 0], ["Nd", "4i", 0, 0, 0.3642], ["O", "2d", 0.5, 0, 0.5], ["O", "4i", 0, 0, 0.176], ["H", "2b", 0, 0.5, 0.5]], "relaxed_in": "r²SCAN", "starting_structure": "a calculated one from the Materials Project"}, "ground_state": {"method": "r²SCAN", "program": "our DFT code", "energy_above_hull_meV_per_atom": 0, "magnetic_order_without_4f_moments": "none"}, "notes_on_the_results": {"notes": ["Of the 19.6 that the ions add to the mean permittivity, 5.64 comes from the vibration at 207 cm⁻¹ (kinetic energy 82% O and 15% Nd), 5.44 from that at 185 cm⁻¹ (89% O and 10% Nd) and 3.80 from that at 216 cm⁻¹ (74% Li and 26% O). The polar vibrations' mean frequency, weighted by what each adds and taken over inverse squares, is 217 cm⁻¹.", "The lowest optical vibration's kinetic energy is 100% Nd, and the highest one's 96% H.", "The structure's symmetry forbids piezoelectricity."]}, "run_times": {"this_property": ["Our DFT code, r²SCAN DFPT Γ-point phonons, permittivity and Born charges with their ground state (7 atoms, 144 k-points, 192-point k-mesh for the field's response in a reduced basis, 448-point k-mesh for the sum of the electric susceptibility): 97 s on 16 vCPUs (AMD EPYC)."]}}